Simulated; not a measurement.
{"formula": "RhGa", "space_group": "Pm-3m", "property": "plasma frequency and Fermi velocity", "method": {"name": "r²SCAN", "program": "The DFT code and BoltzTraP2 26.3.1", "known_error": "In our tests on 28 metals, its plasma frequencies missed the measured ones by 13% in the median and were mostly too high, most of all in the magnets Fe and FeSn, at 1.7 and 2.6 times the measured."}, "notes": ["BoltzTraP2 interpolated the bands from 280 irreducible k-points. The sums over the Fermi surface are at 300 K, without spin–orbit coupling. The plasma frequency is Drude's, unscreened. All electrons are taken to have one mean free path λ, which isn't calculated. Correlations that make electrons heavier are left out."], "values": {"plasma_frequency_eV": 5.32, "rms_fermi_velocity_1e5_m_per_s": 7.08, "resistivity_times_mean_free_path_1e-16_ohm_m2": 14.3}, "structure": {"cell": {"a": 3.003}, "sites": [["Rh", "1a", 0, 0, 0], ["Ga", "1b", 0.5, 0.5, 0.5]], "relaxed_in": "r²SCAN", "starting_structure": "a measured one from the Crystallography Open Database"}, "ground_state": {"method": "r²SCAN", "program": "dft", "energy_above_hull_meV_per_atom": 0, "magnetic_order": "none"}, "run_times": {"this_property": ["r²SCAN single point with band energies, 3 runs (2 atoms, 1,458 k-points): from 2 s (bands at 110 k-points) to 2 s (bands at 320 k-points) on 4 vCPUs (AMD EPYC), summing to 6 s.", "BoltzTraP2, band interpolation and Boltzmann transport, 2 runs (2 atoms): 6 s (2 bands, 110 irreducible k-points) and 10 s (3 bands, 280 irreducible k-points) on 4 vCPUs.", "Together these used 88 vCPU-seconds."]}}